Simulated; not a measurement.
{"formula": "FeCo", "space_group": "Amm2", "property": "Bader charges", "method": {"name": "r²SCAN, with Bader's analysis of the density", "program": "our DFT code", "known_error": "In our tests on over 100 crystals, our DFT code's and VASP's mean charges of an element differed by 0.01 e in the median, and by about 0.3 e at most, in perchlorates, where our DFT code's match a calculation with all the electrons."}, "notes": ["Sites are numbered by element in the order of the structure's list, and are given only where an element's atoms differ by 0.05 e or more.", "A Bader charge is not an oxidation state: in a salt it's usually smaller, and in an alloy it also counts how the atoms share the space.", "Our own script averages the atoms' charges, and gives any maximum of the density on a bond between two like atoms of a non-metal or metalloid to those atoms.", "Electrons between the atoms, as in an electride, count as an atom's unless the density has a maximum there.", "The remaining notes are on the crystal's structure and ground state.", "r²SCAN puts the magnetic metals Cr, Fe and Co too low in energy beside many of their compounds, so one that has been made can seem unstable, most of all where that element is among its competing phases.", "r²SCAN can give a metal moments that are too large, or that the real one lacks, and can choose the wrong order."], "structure": {"cell": {"a": 3.998, "b": 3.997, "c": 8.541}, "sites": [["Fe", "2a", 0, 0, 0], ["Fe", "2a", 0, 0, 0.3275], ["Fe", "2b", 0.5, 0, 0.5029], ["Co", "2a", 0, 0, 0.6661], ["Co", "2b", 0.5, 0, 0.1679], ["Co", "2b", 0.5, 0, 0.836]], "relaxed_in": "r²SCAN", "starting_structure": "a calculated one from the Alexandria database"}, "values": {"mean_charges_e": {"Fe": 0.17, "Co": -0.17}, "charges_of_unlike_sites_e": {"Fe1": 0.19, "Fe2": 0.13, "Fe3": 0.19}, "mean_basin_volumes_Å3": {"Fe": 11.1, "Co": 11.7}}, "ground_state": {"method": "r²SCAN", "program": "our DFT code", "energy_above_hull_meV_per_atom": 76, "magnetic_order": "ferromagnetic"}, "notes_on_the_results": {"notes": ["The remaining notes are on the crystal's structure and ground state.", "The crystal lies 76 meV per atom above another structure of this formula, a measured one (COD 9004229) in space group Pm-3m."]}, "run_times": {"this_property": ["Our DFT code, r²SCAN single point with Bader charges (6 atoms, 1,440 k-points, spin-polarised): 56 s on 16 vCPUs (Intel Xeon)."]}}